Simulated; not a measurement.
{"formula": "SrRuPdSn2", "space_group": "P4/nmm", "property": "orbital make-up of the electronic states", "method": {"name": "r²SCAN, with Löwdin's projections of the states", "program": "our DFT code", "known_error": "In our tests on 61 crystals, our DFT code and VASP agreed within 0.05 eV on a centre and 1 point on a share nine times in ten, but another choice of orbitals often changes a share by 10 to 60% of itself, and typically moves a centre by 0.1 eV, or by 0.3 for an early metal's d and 0.7 for a metal's p."}, "notes": ["Our DFT code projects the states on free atoms' orbitals, made orthogonal by Löwdin's method, and our own script averages over energy, so counts and shares are approximate.", "A shell's centre is the mean energy of the middle 80% of its filled states, over all its element's atoms, and its marks are the means around their 10% and 90% points. Its count includes its share of the bonds, so a formally empty shell has one too.", "Energies are from the Fermi level, and states are counted down to −12 eV, or −17 for Sn 5s and Sn 5p. A shell may have gaps between its marks, so its centre is a mean and needn't be a level. Weight in a distant band can pull a mark far out, and the centre too.", "Densities of states are of both spins, and are converged to about 5%, except beside narrow peaks and in dips. Those at the Fermi level are averaged over about 0.1 eV, so beside a steep edge they take in its tail.", "The rest of the states lies in shells that aren't named, such as most elements' outer s, or in no orbital, as between the atoms. Most metals' empty p shells aren't projected on, so their neighbours' counts and shares take in part of that weight.", "The empty d shell of Sr is projected on for the shares, and not for the counts.", "The d shell of Sr is wide enough to take in part of the neighbours' states, so its weight at the Fermi level can be too high.", "These states are calculated without spin–orbit coupling, which would split Sn 5p."], "structure": {"origin_choice": 2, "cell": {"a": 4.611, "c": 10.754}, "sites": [["Sr", "2c", 0.25, 0.25, 0.233], ["Ru", "2a", 0.75, 0.25, 0], ["Pd", "2c", 0.25, 0.25, 0.6313], ["Sn", "2b", 0.75, 0.25, 0.5], ["Sn", "2c", 0.25, 0.25, 0.8849]], "relaxed_in": "r²SCAN", "starting_structure": "a calculated one from the Open Quantum Materials Database"}, "values": {"filled_shells": {"Ru 4d": {"electrons_per_atom": 7.7, "centre_eV": -1.49, "lower_mark_eV": -3.3, "upper_mark_eV": -0.4}, "Pd 4d": {"electrons_per_atom": 9.4, "centre_eV": -3.3, "lower_mark_eV": -4.5, "upper_mark_eV": -2.0}, "Sn 5s": {"electrons_per_atom": 1.5, "centre_eV": -7.51, "lower_mark_eV": -9.2, "upper_mark_eV": -2.9}, "Sn 5p": {"electrons_per_atom": 2.8, "centre_eV": -2.74, "lower_mark_eV": -5.2, "upper_mark_eV": -0.5}}, "states_at_the_fermi_level_per_eV_per_atom": 0.54, "mean_states_per_eV_per_atom_in_ranges_from_the_fermi_level": {"−1.5 to 0 eV": 0.88, "−0.3 to 0 eV": 0.7, "0 to 0.3 eV": 0.44, "0 to 1.5 eV": 0.39}, "shares_at_the_fermi_level_percent": {"Sn 5p": 34, "Ru 4d": 33, "Sr 4d": 13, "Pd 4d": 10, "Sn 5s": 4, "the rest": 6}, "states_at_the_fermi_level_per_eV_per_atom_of_its_element": {"Sr 4d": 0.34, "Ru 4d": 0.89, "Pd 4d": 0.26, "Sn 5s": 0.059, "Sn 5p": 0.45}}, "ground_state": {"method": "r²SCAN", "program": "our DFT code", "energy_above_hull_meV_per_atom": 71, "magnetic_order": "none"}, "notes_on_the_results": {"notes": ["Within 1.5 eV of the Fermi level the density of states, per eV and atom and averaged over about 0.1 eV, is highest (1.32) at −0.80 eV. It stays above half of that from −1.08 to −0.12 eV. Within 1.5 eV of the Fermi level it is lowest (0.30) at +0.95 eV."]}, "run_times": {"this_property": ["Our DFT code, r²SCAN single point with density of states, 2 runs (10 atoms, 256 k-points, 1,176-point k-mesh for the density of states): 19 to 33 s each on 16 vCPUs.", "Of these, the runs added for the analysis of the shells (methods run: r²SCAN) used 5.1 vCPU-minutes.", "Of these, the runs added for the analysis of the Fermi level (methods run: r²SCAN) used 8.8 vCPU-minutes.", "A calculation may also rest on runs that weren't added for it."]}}